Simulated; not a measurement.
{"formula": "Ni3Pt4Cu", "space_group": "Pmma", "property": "magnetic ground state among collinear orders", "method": {"name": "r²SCAN", "program": "dft", "known_error": "On metals of V to Ni other than oxides and halides in our tests, it told rightly whether a magnet has a net moment or is an antiferromagnet in 82 of 96, made strong magnets' net moments 14% too large on average, and gave moments to 13 of 22 that have no magnetic order. Its competing phases and elements may have used any of our builds. Put on one zero, their energies agreed within 0.13 meV per atom in nine of ten, but about one magnetic run in fifty ended in another state."}, "notes": ["The moments are spins alone, and a site's is that within a sphere whose radius is about 0.4 of its atom's shortest bond.", "A label such as Ni1 counts that element's sites, in the structure's order.", "The values with spin–orbit coupling rest on a further run, with no atom moved and the spins started along c. All the others leave it out.", "Moments that are too large can reverse the polarisation's sign, as they do in iron.", "In our tests r²SCAN made most magnetic metals' net moments too large, a few by over half. A weak moment can be several times too large, and even a large one may not be real."], "caution": "Some of these results are doubtful; see the notes after them.", "values": {"magnetic_order": "ferromagnetic", "kind_of_order_is_decided_in_this_method": true, "net_moment_μB_per_formula_unit": 4.06, "magnetisation_T": 0.45, "site_moments_μB": {"Ni1": 1.01, "Ni2": 0.98, "Ni3": 0.98, "Pt1": 0.34, "Pt2": 0.31, "Cu": 0.04}, "spin_polarisation_at_fermi_level_percent": -54, "with_spin_orbit": {"sizes_of_spin_moments_μB": {"Ni": 0.99, "Pt": 0.34}, "net_spin_moment_μB_per_formula_unit": 4.16}, "without_it_on_the_same_k_points": {"sizes_of_spin_moments_μB": {"Ni": 1.03, "Pt": 0.36}, "net_spin_moment_μB_per_formula_unit": 4.36}, "list_of_orders": [{"order": "parallel spins", "energy_meV_per_magnetic_atom": 0}, {"order": "spins opposed in 1/4 of the Ni1–Ni2 pairs at 2.72 Å, none of the Ni2–Ni3 pairs at 2.73 Å, 1/4 of the Ni1–Ni2 pairs at 3.56 Å and half of the Ni3–Ni3 pairs at 4.49 Å", "energy_meV_per_magnetic_atom": 37}, {"order": "spins opposed in all of the Ni1–Ni2 pairs at 2.72 Å, all of the Ni2–Ni3 pairs at 2.73 Å, all of the Ni1–Ni2 pairs at 3.56 Å and none of the Ni3–Ni3 pairs at 4.49 Å", "energy_meV_per_magnetic_atom": 40}]}, "structure": {"cell": {"a": 8.667, "b": 5.454, "c": 4.477}, "sites": [["Ni", "2a", 0, 0, 0], ["Ni", "2e", 0.25, 0, 0.3661], ["Ni", "2f", 0.25, 0.5, 0.3676], ["Pt", "4h", 0, 0.249, 0.5], ["Pt", "4k", 0.25, 0.2487, 0.8747], ["Cu", "2b", 0, 0.5, 0]], "relaxed_in": "r²SCAN", "starting_structure": "a calculated one from the Alexandria database"}, "ground_state": {"method": "r²SCAN", "program": "dft", "energy_above_hull_meV_per_atom": 33}, "notes_on_the_results": {"notes": ["By their coarse meshes of k-points, the list's energies can be several meV off.", "The polarisation is averaged over about 0.1 eV, and is negative since it favours the minority spin.", "This is the lowest state found from 27 collinear starts. The list's distances and energies, per Ni, are from rougher runs with fewer k-points, on the structure relaxed from parallel spins. With the two compared states relaxed and with the full k-points, the best other state of short period (spins opposed in all of the Ni1–Ni2 pairs at 2.72 Å, all of Ni2–Ni3 at 2.73 Å, all of Ni1–Ni2 at 3.56 Å and none of Ni3–Ni3 at 4.49 Å) lies 41 meV per Ni higher. An order that turns over less often, as with two layers up and two down, or unevenly, as with one spin in four, lies closer to parallel spins, at +37 meV per Ni in the rougher runs, but isn't counted as the best other state. The list leaves out further states, from +49 up."]}}